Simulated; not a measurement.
{"formula": "SrZnPoO", "space_group": "P6_3mc", "property": "refractive index and optical absorption", "method": {"name": "r²SCAN by independent particles, moved to HSE06's gap, without excitons, local fields, phonons or spin–orbit coupling", "program": "dft", "known_error": "In our test on PbTe, whose gap spin–orbit coupling nearly closes, this method falsely made it a solar cell of 28% efficiency."}, "notes": ["Local fields would lower the index and the absorption most for light polarised perpendicular to its layers. In our tests on four layered semiconductors, that index less the one within the layers was 0.2 to 0.6 too high, so a large birefringence may be half the real one, and a small one many times too small or of the wrong sign. If p, d or f levels of Po form a band edge, spin–orbit coupling mixes them, which can shrink the spread between polarisations.", "The onsets share the error of HSE06's gap. We have no test against measurement on compounds of Po or At, and in our tests on 56 of Tl, Pb or Bi, HSE06 without spin–orbit coupling missed the measured gap by 0.5 eV on average, and was usually too wide.", "The remaining notes are on the crystal's structure and ground state.", "Nearly all the compounds of Po from which the hull is built are copies of like elements' compounds, so a missing competing phase is likelier than usual.", "The ground state's two gaps alone don't show whether spin–orbit coupling has inverted the bands.", "Without spin–orbit coupling, the gap in r²SCAN of a compound of Pb, Bi or Po can be far wider than the real one, as it is in PbTe and Bi₂Te₃.", "With spin–orbit coupling a gap in r²SCAN is usually too narrow, unless the bands are inverted, so it needn't be nearer the real one than the gap without."], "caution": "Some of these results are doubtful; see the notes after them.", "values": {"refractive_index_at_long_wavelengths": 2.54, "electronic_permittivity": 6.46, "refractive_index_at_589_nm": 2.81, "refractive_index_at_589_nm_by_polarisation": {"across c": 2.97, "along c": 2.47}, "birefringence_at_long_wavelengths": 0.315, "birefringence_at_589_nm": 0.507, "abbe_number": null, "onset_of_direct_absorption_at_1_per_μm_eV": 1.66, "onset_above_band_gap_eV": 0.03, "onset_of_direct_absorption_at_10_per_μm_eV": 3.17, "direct_absorption_at_589_nm_per_μm": 3.8, "efficiency_of_an_ideal_solar_cell_0.5_μm_thick_by_direct_absorption_percent": 28.0}, "structure": {"cell": {"a": 4.25, "c": 12.628}, "sites": [["Sr", "2b", "1/3", "2/3", 0], ["Zn", "2a", 0, 0, 0.191], ["Po", "2b", "1/3", "2/3", 0.2854], ["O", "2a", 0, 0, 0.0411]], "relaxed_in": "r²SCAN", "starting_structure": "a guess, made by putting other elements into another crystal's structure, with its cell estimated from like compounds, by learned potentials and a fit to DFT's volumes"}, "ground_state": {"method": "r²SCAN", "program": "dft", "energy_above_hull_meV_per_atom": 26, "magnetic_order": "none"}, "notes_on_the_results": {"notes": ["Spin–orbit coupling takes much of HSE06's gap, so this spectrum, which lacks it, may be far from the real one.", "Every transition is moved up by 0.30 eV, which makes the least direct gap 1.63 eV, as in HSE06. That is also its band gap.", "The transition across r²SCAN's least direct gap, at Γ, is allowed: its Kane energy 2|p|²/m is 7.86 eV, as a mean over polarisations (12 across c and 0.00 along c). That is summed over the 2 transitions within about 0.03 eV of the lowest.", "Some polarisation reaches 1 per μm at 1.65 eV, and at 2.90 eV all of them do, a spread of 1.26 eV. By axis, it is first reached at 1.65 eV across c and 2.90 eV along c.", "Up to 9 eV, the mean ε₂, smoothed by 0.1 eV, has peaks of 13 at 3.9 eV, 8.3 at 4.7 eV and 10 at 6.4 eV.", "Light of 589 nm lies above the direct gap, so the index there is the real part of a complex one, which we haven't tested and which can change fast with the wavelength. The mean index rises by 0.1402 from 656 to 486 nm, for an Abbe number of 12.9, which doesn't count, since the crystal absorbs at or near those wavelengths.", "Sunlight (AM1.5G) offers 24.6 mA/cm² above the band gap of 1.63 eV, of which a film 500 nm thick on a mirror, with no reflection at its front, absorbs 22.9. With only the radiative loss of a perfect absorber with that gap, a film's efficiency would be 28.0%.", "Spin–orbit coupling, which is left out, narrows the least direct gap by 0.81 eV, and may move the onsets by as much. The absorption at 589 nm could then be much stronger. A solar cell's efficiency could be far from this one."]}, "run_times": {"this_property": ["HSE06 single point with band energies (8 atoms, 147 k-points, bands at 1 k-point): 69 s on 16 vCPUs (Intel Xeon).", "r²SCAN single point with independent-particle optics, 2 runs (8 atoms, 147 k-points): 20 s (1 k-point for the optics, 23 empty bands) and 7.1 min (47 empty bands, k·p interpolation between the k-points) on 4 vCPUs (Intel Xeon).", "Together these used 48 vCPU-minutes."]}}